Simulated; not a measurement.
{"formula": "NaCeMgBr6", "space_group": "P-31c", "property": "refractive index and optical absorption", "method": {"name": "r²SCAN+U by independent particles, moved to HSE06's gap, without excitons, local fields, phonons or spin–orbit coupling", "program": "dft", "known_error": "We have no test on magnets, and in our tests on 54 other crystals with direct gaps over 1.2 eV, it missed the refractive index measured below the gap by 3% on average."}, "notes": ["Spin–orbit coupling, which is left out, splits a partly filled f shell, and may change the gap and this spectrum markedly.", "The onsets share the error of HSE06's gap. We have no test on such magnets, and in our tests on 44 magnetic insulators of 3d metals HSE06 missed the measured gap by 0.7 eV on average.", "The remaining notes are on the crystal's structure and ground state.", "In our tests on UO₂, CeO₂ and CeF₃, the gap in r²SCAN+U was about 1 to 3 eV too narrow (against the measured gaps in Chen and Kaltsoyannis, J. Phys. Chem. C 126, 11426, 2022; Lukens et al., Chemical Science, 2023; and Itoh et al., Journal of Luminescence, 2009).", "r²SCAN+U can choose the wrong magnetic order, or give one to a crystal that really has none."], "caution": "Some of these results are doubtful; see the notes after them.", "structure": {"cell": {"a": 7.152, "c": 13.04}, "sites": [["Na", "2b", 0, 0, 0], ["Ce", "2c", "1/3", "2/3", 0.25], ["Mg", "2d", "2/3", "1/3", 0.25], ["Br", "12i", 0.025, 0.3632, 0.6294]], "relaxed_in": "r²SCAN+U (U = 1 eV on Ce)", "starting_structure": "a calculated one from the Alexandria database"}, "values": {"refractive_index_at_long_wavelengths": 1.69, "electronic_permittivity": 2.85, "refractive_index_at_589_nm": 1.71, "refractive_index_at_589_nm_by_polarisation": {"across c": 1.72, "along c": 1.69}, "birefringence_at_long_wavelengths": 0.028, "birefringence_at_589_nm": 0.03, "abbe_number": 49, "onset_of_direct_absorption_at_1_per_μm_eV": 6.08, "onset_above_band_gap_eV": 1.25, "onset_of_direct_absorption_at_10_per_μm_eV": 7.03, "direct_absorption_at_589_nm_per_μm": 0, "efficiency_of_an_ideal_solar_cell_0.5_μm_thick_by_direct_absorption_percent": 0.0}, "ground_state": {"method": "r²SCAN+U", "program": "dft", "energy_above_hull_meV_per_atom": 30, "magnetic_order": "ferromagnetic", "kind_of_order_is_decided_in_this_method": false}, "notes_on_the_results": {"notes": ["Every transition is moved up by 2.68 eV, which makes the least direct gap 4.83 eV, as in HSE06. That is also its band gap.", "The transition across r²SCAN+U's least direct gap, at M, is forbidden or nearly so: its Kane energy 2|p|²/m is under 0.01 eV. The first transition at that point whose mean Kane energy is 1 eV or more lies 2.86 eV higher.", "Direct absorption that is under 1 per μm, but can still matter in a thick piece, begins at the least direct gap of 4.83 eV.", "The polarisations' onsets lie close together: their spread, from where one reaches 1 per μm to where all do, is 0.02 eV.", "Up to 12 eV, the mean ε₂, smoothed by 0.1 eV, has peaks of 3.2 at 8.2 eV and 5.7 at 10.2 eV.", "The shift exceeds the gap that it corrects, so the strength of the absorption near the edge is uncertain. Where that absorption is strong, the index is uncertain too, even at long wavelengths. In a magnet one shift for all transitions is crude, and those within an ion's own shell, which colour many such crystals, are missing. r²SCAN+U misplaces the f levels of Ce, so the transitions from or to them are unreliable.", "The remaining notes are on the crystal's structure and ground state.", "The magnetic order is undecided, since the lowest states are too close to rank with confidence. The spins lie 7.2 Å or more apart and hardly couple, so they would be paramagnetic at all but the lowest temperatures."]}, "run_times": {"this_property": ["HSE06 single point with band energies (18 atoms, 18 k-points, bands at 3 k-points, spin-polarised): 5.4 min on 16 vCPUs (Intel Xeon).", "r²SCAN+U single point with independent-particle optics, 2 runs (18 atoms, 75 k-points, spin-polarised): 30 s (1 k-point for the optics, 59 empty bands) and 6.5 min (124 empty bands, k·p interpolation between the k-points) on 16 vCPUs (Intel Xeon).", "Together these used 3.3 vCPU-hours."]}}